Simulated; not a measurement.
{"formula": "Np(PO4)F2", "space_group": "Pmmn", "property": "electric field gradients and quadrupole couplings", "method": {"name": "r²SCAN+rVV10", "program": "dft", "known_error": "In our tests on 74 crystals, none a known magnet or with a U, 83 quadrupole couplings lay typically 10% from the measured ones, but small ones can be far off, and in four salts with nearly degenerate d orbitals Fe's Mössbauer splittings were mostly 1.6 to 3 times too large."}, "notes": ["The gradients are for atoms at rest. Vzz is the tensor's principal value of largest size. A coupling is the size of eQVzz/h, for the isotope's tabulated quadrupole moment Q (Stone, IAEA, INDC(NDS)-0833, 2021). A site's number counts its element's sites in the structure's order.", "Spin–orbit coupling is left out, which can move the gradients at and beside Np. In our tests it moved some heavy elements' by next to nothing, and Bi's in Bi₂Se₃ by over half.", "The gradients are those of the magnetic state, whose order, uneven filling of the orbitals or slight distortion can give a site a gradient or an asymmetry that the structure's symmetry forbids. Where it makes a site's atoms differ, the largest is given. An NQR line leaves out the hyperfine field of that order, which would split it.", "The remaining notes are on the crystal's structure and ground state.", "A partly filled 5f shell has several states in r²SCAN, and a calculation can end in one that is up to 0.1 eV per atom above the lowest, with another gap and another ranking of the magnetic orders.", "The ground state's moments on neptunium are the spins alone, without the orbital moments that spin–orbit coupling brings. The real moments on neptunium, and their order, may be quite different, or they may vanish.", "r²SCAN puts the filled 5f levels of neptunium too high and the empty ones too low, so the real gap may be much wider than r²SCAN's, as it was by 1.5 to 2 eV in our tests of three dioxides.", "r²SCAN+rVV10 can choose the wrong magnetic order, or give one to a crystal that really has none."], "caution": "Some of these results are doubtful; see the notes after them.", "structure": {"origin_choice": 2, "cell": {"a": 5.522, "b": 6.891, "c": 7.066}, "sites": [["Np", "2a", 0.25, 0.25, 0.2455], ["P", "2b", 0.25, 0.75, 0.0955], ["O", "4e", 0.25, 0.5679, 0.2163], ["O", "4f", 0.5232, 0.25, 0.0336], ["F", "4f", -0.0007, 0.25, 0.4508]], "relaxed_in": "r²SCAN+rVV10", "starting_structure": "a calculated one from the Alexandria database"}, "values": {"sites": {"Np": {"Vzz_1e21_V_per_m2": null}, "P": {"Vzz_1e21_V_per_m2": -2.17, "asymmetry": 0.6}, "O1": {"Vzz_1e21_V_per_m2": 9.24, "asymmetry": 0.2, "Vzz_axis": "towards a neighbouring P", "isotope": "17O", "quadrupole_coupling_size_MHz": 5.72, "highest_NQR_line_MHz": 1.7}, "O2": {"Vzz_1e21_V_per_m2": 9.85, "asymmetry": 0.08, "Vzz_axis": "towards a neighbouring P", "isotope": "17O", "quadrupole_coupling_size_MHz": 6.1, "highest_NQR_line_MHz": 1.83}, "F": {"Vzz_1e21_V_per_m2": 4.82, "asymmetry": 0.44}}}, "ground_state": {"method": "r²SCAN+rVV10", "program": "dft", "energy_above_hull_meV_per_atom": 78, "magnetic_order": "ferromagnetic", "kind_of_order_is_decided_in_this_method": false}, "notes_on_the_results": {"notes": ["In 10²¹ V/m², Vzz comes out as −4.99 (asymmetry 0.87) at Np. That isn't given as a value, since the f shell may be partly filled, and this calculation can't be relied on for which of its orbitals are filled.", "By Löwdin's projections, O1's p orbital along the axis of Vzz holds 1.52 electrons, and the two across it 1.74 each on average; O2's p orbital along the axis of Vzz holds 1.49 electrons, and the two across it 1.74 each on average. These counts move charge from anions to cations, so they compare only between sites with like neighbours, and to about 0.03 electron. In our tests such counts followed large changes of a gradient, but not always those of about 10%.", "Where the asymmetry is near 1, Vzz's sign and axis say little.", "The remaining notes are on the crystal's structure and ground state.", "The magnetic order is undecided, since the lowest states are too close to rank with confidence."]}, "run_times": {"this_property": ["r²SCAN+rVV10 single point with electric field gradients (16 atoms, 192 k-points, spin-polarised): 58 s on 16 vCPUs (Intel Xeon).", "r²SCAN+rVV10 single point (16 atoms, 192 k-points, spin-polarised): 67 s on 16 vCPUs (Intel Xeon).", "Together these used 33 vCPU-minutes."]}}